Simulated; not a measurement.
{"formula": "KTiPSe5", "space_group": "C2/m", "property": "effective masses", "method": {"name": "r²SCAN+rVV10 without spin–orbit coupling or phonons, as the bare bands' conductivity masses, averaged over each edge's carriers at 300 K", "program": "The DFT code and BoltzTraP2 26.3.1", "known_error": "In our tests against HSE06 with spin–orbit coupling, r²SCAN's mean masses were 8% off for the electrons of 12 semiconductors and 13% off for the holes of nine, which were mostly too light."}, "notes": ["A carrier's mass is the harmonic mean over directions.", "The distance to the next band is the least at one k-point, among the states within 0.1 eV of the edge.", "Coordinates of k are in the reciprocal axes of the conventional cell."], "caution": "The crystal's structure or ground state is in some doubt; see the notes after the results.", "values": {"electron_mass_mₑ": 1.7, "electron_masses_by_direction_mₑ": {"along b": 0.65, "along a": 4.3, "normal to the ab plane": 44}, "electron_density_of_states_mass_mₑ": 3.4, "effective_density_of_conduction_states_at_300_K_per_cm3": 1.6e+20, "conduction_bottom_at": "zone-boundary point k = (1, 0, 0)", "distance_to_the_next_conduction_band_eV": 0.44, "hole_mass_mₑ": 1.8, "hole_masses_by_direction_mₑ": {"along c": 0.93, "along b": 1.9, "normal to the bc plane": 12}, "hole_density_of_states_mass_mₑ": 3.1, "effective_density_of_valence_states_at_300_K_per_cm3": 1.4e+20, "valence_top_at": "near k = (0, 0.27, 0)", "distance_to_the_next_valence_band_eV": 0.08}, "structure": {"cell": {"a": 18.388, "b": 7.361, "c": 6.582, "beta": 98.51}, "sites": [["K", "4i", 0.229, 0, 0.2269], ["Ti", "4g", 0, 0.2243, 0], ["P", "4i", 0.3631, 0, 0.7822], ["Se", "4i", 0.0622, 0, 0.8162], ["Se", "4i", 0.2447, 0, 0.7362], ["Se", "4i", 0.4143, 0, 0.1137], ["Se", "8j", 0.0861, 0.2591, 0.3412]], "relaxed_in": "r²SCAN+rVV10", "starting_structure": "a calculated one from the Materials Project"}, "ground_state": {"method": "r²SCAN+rVV10", "program": "dft", "energy_above_hull_meV_per_atom": 0, "magnetic_order": "none"}, "notes_on_the_results": {"notes": ["The remaining notes are on the crystal's structure and ground state.", "At its size, the gap in r²SCAN+rVV10 is typically 20 to 40% too narrow, by our tests, and can be under half the real one."]}, "run_times": {"this_property": ["r²SCAN+rVV10 single point with band energies, 5 runs (16 atoms, 24 k-points): from 12 s (bands at 40 k-points) to 43 s (bands at 320 k-points) on 16 vCPUs (AMD EPYC), summing to 2.6 min.", "r²SCAN+rVV10 single point with band energies, 2 runs (16 atoms, 24 k-points): 12 s (bands at 1 k-point) and 16 s (bands at 9 k-points) on 4 vCPUs (AMD EPYC).", "BoltzTraP2, band interpolation and Boltzmann transport (16 atoms, 7 bands, 554 irreducible k-points): 17 s on 4 vCPUs (Intel Xeon).", "Together these used 45 vCPU-minutes."]}}